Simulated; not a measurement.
{"material": "amorphous As₂₂Si₇Te₇₁", "family": "chalcogenide glasses", "design": {"Ge": 0, "As": 22, "Sb": 0, "Si": 7, "Ga": 0, "chalcogens": {"Te": 100}}, "nominal_atomic_percent": {"As": 22, "Si": 7, "Te": 71.0}, "method": "A learned potential (a NEP fitted to r²SCAN-D3) cooled 16 melts of about 400 atoms from 1400 K at 0.5 K/ps in LAMMPS. The melts were cooled under 0.1 GPa, which was then released. The densities and neighbours are the potential's, at 300 K, over the 16 that stayed amorphous. The mean coordination counts an atom's neighbours, which lie within 1.18 times the sum of the covalent radii. The neighbours are counted in the same way. The rest are means over small cells, which the potential quenched faster. r²SCAN-D3 in the DFT code relaxed the atoms without spin, in a cell whose volume the potential had set, and HSE06 was run on the result. A gap lies between a cell's highest filled and lowest empty levels at Γ. The gap without tail states leaves about four orbitals per hundred atoms out of each band. The formation energy is from the elements' crystals, with no correction. The quench is many orders of magnitude faster than any real melt's, and the glass has no hydrogen or pores, so a deposited film may be denser or lighter. This composition may crystallise or unmix when it is really melted. In tests r²SCAN-D3 lowered the potential's resting cells by 20 to 75 meV/atom, so the potential's structures are approximate.", "check_against_measurements": {"summary": "This method's density was compared with 44 bulk chalcogenide glasses. It was 5% low on average and 12% low at worst, and a change between any two was off by 4.4% (root mean square). Between like glasses of one series it did no better than keeping the volume of an atom constant. The error follows the composition, for a reason that is unchecked. Ge–As–Se glasses with at most 25% Ge and at least 60% Se were 6 to 10% too light and GeS₂ 12%, while selenides with 33 to 40% Ge were within 2%, glasses with Ga within about 3%, and tellurides 0 to 5% too light. The number density is the same quantity over the known mean mass, so it has the same errors. No deposited film was compared, and nor was any gap, formation energy or coordination number.", "properties": {"density": {"bar": "met", "least_change_taken_as_resolved": "13%"}, "number density": {"bar": "met", "least_change_taken_as_resolved": "13%"}}}, "density_g_per_cm3": {"mean": 5.324, "standard_error": 0.009}, "atoms_per_nm3": {"mean": 29.404, "standard_error": 0.05}, "mean_coordination": {"mean": 2.562, "standard_error": 0.008}, "formation_energy_ev_per_atom": {"mean": 0.092, "standard_error": 0.002}, "r2scan_gap_ev": {"mean": 0.388, "standard_error": 0.053}, "r2scan_gap_without_tail_states_ev": {"mean": 0.978, "standard_error": 0.023}, "hse06_gap_ev": {"mean": 0.603, "standard_error": 0.083}, "hse06_gap_without_tail_states_ev": {"mean": 1.317, "standard_error": 0.028}, "each_glass_density_g_per_cm3": [5.307, 5.33, 5.335, 5.284, 5.346, 5.352, 5.4, 5.304, 5.321, 5.338, 5.299, 5.366, 5.343, 5.255, 5.33, 5.278], "neighbours": {"As": {"As": {"number": 0.781, "distance_angstrom": 2.516}, "Si": {"number": 0.277, "distance_angstrom": 2.409}, "Te": {"number": 1.984, "distance_angstrom": 2.679}}, "Si": {"As": {"number": 0.871, "distance_angstrom": 2.409}, "Si": {"number": 0.036, "distance_angstrom": 2.374}, "Te": {"number": 3.094, "distance_angstrom": 2.54}}, "Te": {"As": {"number": 0.615, "distance_angstrom": 2.679}, "Si": {"number": 0.305, "distance_angstrom": 2.54}, "Te": {"number": 1.352, "distance_angstrom": 2.91}}}, "small_cells": {"asked": 6, "relaxed": 6, "with_hse06": 6, "whose_relaxation_ended_early": 0, "with_crystalline_order": 0}, "run_times": ["a learned potential's quench at 0.5 K/ps in LAMMPS, 4 melts to a run, 4 runs (400 atoms): 4,513 to 5,137 s each on 4 vCPUs (Intel Xeon).", "a learned potential's quench of 6 small cells in LAMMPS (82 atoms): 162 s on 4 vCPUs (Intel Xeon).", "r²SCAN-D3 relaxation, 6 runs (80 to 82 atoms): 245 to 471 s each on 16 vCPUs (AMD EPYC, Intel Xeon).", "r²SCAN-D3 single point, 6 runs (80 to 82 atoms): 10 to 17 s each on 16 vCPUs (AMD EPYC, Intel Xeon).", "HSE06 single point, 6 runs (80 to 82 atoms): 35 to 65 s each on 16 vCPUs (AMD EPYC, Intel Xeon)."]}